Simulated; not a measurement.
{"formula": "CdRuF6", "space_group": "R-3", "property": "electric field gradients and quadrupole couplings", "method": {"name": "r²SCAN", "program": "dft", "known_error": "In our tests on 74 crystals, none a known magnet or with a U, 83 quadrupole couplings lay typically 10% from the measured ones, but small ones can be far off, and in four salts with nearly degenerate d orbitals Fe's Mössbauer splittings were mostly 1.6 to 3 times too large."}, "notes": ["The gradients are for atoms at rest. Vzz is the tensor's principal value of largest size. A coupling is the size of eQVzz/h, for the isotope's tabulated quadrupole moment Q (Stone, IAEA, INDC(NDS)-0833, 2021).", "The remaining notes are on the crystal's structure and ground state.", "r²SCAN can choose the wrong magnetic order, or give one to a crystal that really has none."], "caution": "The crystal's structure or ground state is in some doubt; see the notes after the results.", "values": {"sites": {"Cd": {"Vzz_1e21_V_per_m2": -3.11, "asymmetry": 0.79}, "Ru": {"Vzz_1e21_V_per_m2": 24.3, "asymmetry": 0.08, "Vzz_axis": "at 37° to its shortest bond (to F)", "isotope": "101Ru", "quadrupole_coupling_size_MHz": 270, "highest_NQR_line_MHz": 80.9}, "F": {"Vzz_1e21_V_per_m2": 14.9, "asymmetry": 0.21}}}, "structure": {"cell": {"a": 5.136, "c": 14.68}, "sites": [["Cd", "3a", 0, 0, 0], ["Ru", "3b", 0, 0, 0.5], ["F", "18f", -0.0024, 0.3009, 0.5776]], "relaxed_in": "r²SCAN", "starting_structure": "a calculated one, made by putting other elements into a structure from the Materials Project or the Crystallography Open Database and relaxing it with the learned potential PET-OMat"}, "ground_state": {"method": "r²SCAN", "program": "dft", "energy_above_hull_meV_per_atom": 0, "magnetic_order": "ferromagnetic", "kind_of_order_is_decided_in_this_method": false}, "notes_on_the_results": {"notes": ["By Löwdin's projections, Ru's d orbitals hold 5.82 electrons, and dxy + dx²−y² − (dxz + dyz)/2 − dz² is +0.69, with z along the axis of Vzz. These counts move charge from anions to cations, so they compare only between sites with like neighbours, and to about 0.03 electron. A positive imbalance makes Vzz more positive, but uneven p orbitals, which aren't counted, often outweigh it.", "The gradients are those of the magnetic state, whose order, uneven filling of the orbitals or slight distortion can give a site a gradient or an asymmetry that the structure's symmetry forbids. Where it makes a site's atoms differ, the largest is given. Vzz runs from +14.4 to +14.9 at F. An NQR line leaves out the hyperfine field of that order, which would split it.", "The remaining notes are on the crystal's structure and ground state.", "The magnetic order is undecided, since the lowest states are too close to rank with confidence.", "A distortion to a lower symmetry strains the crystal by up to 1.1% and shifts atoms by up to 0.03 Å, which is averaged out in the structure that is given.", "Without a U, the gap in r²SCAN of a compound with moments on an open d shell can be several times too narrow.", "The ground state leaves out spin–orbit coupling, which is strong on Ru, and can change or remove the moments, and with them the order and any gap."]}, "run_times": {"this_property": ["r²SCAN single point with electric field gradients (8 atoms, 392 k-points, spin-polarised): 25 s on 16 vCPUs (AMD EPYC).", "r²SCAN single point (8 atoms, 392 k-points, spin-polarised): 37 s on 16 vCPUs (Intel Xeon).", "Together these used 17 vCPU-minutes."]}}